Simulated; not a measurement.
{"formula": "Ni8RuTe8", "space_group": "Fm-3m", "property": "band gap", "method": {"name": "HSE06, without phonons or spin–orbit coupling", "program": "dft", "known_error": "In our tests HSE06 closed several narrow gaps, of up to 0.3 eV, and an optical one of 0.75 eV. A zero can also be false where the real crystal has a lower symmetry."}, "notes": ["The calculation keeps the crystal's symmetry, so it could miss a gap that needs orbitals or charges to order, or atoms to pair."], "values": {"band_gap_eV": 0.0, "band_gap_with_spin_orbit_eV": null}, "structure": {"cell": {"a": 11.124}, "sites": [["Ni", "32f", 0.3798, 0.3798, 0.3798], ["Ru", "4a", 0, 0, 0], ["Te", "8c", 0.25, 0.25, 0.25], ["Te", "24e", 0.238, 0, 0]], "relaxed_in": "r²SCAN", "starting_structure": "a guess, made by putting other elements into another crystal's structure, and relaxing or resizing it with learned potentials"}, "ground_state": {"method": "r²SCAN", "program": "dft", "energy_above_hull_meV_per_atom": 0, "band_gap_eV": 0.0, "band_gap_with_spin_orbit_eV": 0.0, "magnetic_order": "none"}, "notes_on_the_results": {"notes": ["HSE06 with spin–orbit coupling wasn't run, since so plain a metal would have no gap with it either."]}, "run_times": {"this_property": ["HSE06 single point with band energies (17 atoms, 4×4×4 k-mesh, bands at 1 k-point): 46 s on 16 vCPUs (AMD EPYC).", "HSE06 single point (17 atoms, 4×4×4 k-mesh): 57 s on 16 vCPUs (AMD EPYC).", "Together these used 27 vCPU-minutes."]}}